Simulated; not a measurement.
{"formula": "Sr2YTaO6", "space_group": "P2_1/c", "property": "point defect", "of": {"defect": "interstitial H"}, "method": {"name": "HSE06 supercell at one k-point, with the atoms held where r²SCAN left them after a search in PBEsol, and corrected for its size", "program": "VASP 6.6.1, with our DFT code for the band gap and the permittivities, and pydefect 0.10.1 for the correction", "known_error": "Hydrogen's levels were 0.09 eV from measured ones on average in eight semiconductors, though in wide gaps it came out deep where a shallow state is also seen."}, "notes": ["Charges from +1 to −1 were calculated, in a supercell of 80 atoms whose images lie 11.6 Å apart. There, at one mean-value k-point, away from Γ, VASP relaxed eleven defect structures with PBEsol, and then, with r²SCAN, the best at each charge that the defect held. A relaxation stops, often at its first step in the second functional, once it is predicted to gain under 4 meV more in the first or 8 meV in the second, and that gain is counted. One that runs out of steps may have up to 50 meV left. The size correction (after Kumagai and Oba) uses a static permittivity of 24 to 29 by axis.", "Only its likeliest places were calculated, so a lower one may have been missed. Only the nearest neighbours are listed, so longer bonds may be left out.", "In such a compound of Ta, HSE06's gap may be too wide as well as too narrow, and the levels' depths err with it.", "The remaining notes are on the crystal's structure and ground state.", "In a wide-gap oxide of Ti, V, Nb, Ta, Mo or W, the gap in r²SCAN is typically 0 to 15% below the measured edge of absorption, by our tests."], "structure": {"cell": {"a": 5.808, "b": 5.883, "c": 10.069, "beta": 125.03}, "sites": [["Sr", "4e", 0.258, 0.0362, 0.7497], ["Y", "2a", 0, 0, 0], ["Ta", "2d", 0.5, 0, 0.5], ["O", "4e", 0.1848, 0.0237, 0.2655], ["O", "4e", 0.2678, 0.6973, 0.041], ["O", "4e", 0.3502, 0.226, 0.0447]], "relaxed_in": "r²SCAN", "starting_structure": "a measured one from the Crystallography Open Database"}, "values": {"host_band_gap_eV": 5.47, "stable_charges": [1, -1], "transition_levels": [{"charges": "+1/-1", "above_valence_band_eV": 4.27, "below_conduction_band_eV": 1.2}]}, "ground_state": {"method": "r²SCAN", "program": "our DFT code", "energy_above_hull_meV_per_atom": 0, "magnetic_order": "none"}, "notes_on_the_results": {"notes": ["VASP then ran HSE06 on four of the defect's structures and on the perfect cell, with the atoms held. Those are the states that were stable in r²SCAN or might become so, and the hybrid hasn't tested any other charge. The valence-band top is the perfect cell's highest level, moved by r²SCAN's step from its k-point to the true top, and the gap of 5.5 eV is HSE06's by our DFT code. These values leave out spin–orbit coupling, which narrows the ground state's gap by 0.05 eV.", "As the Fermi level rises through the gap, the defect's charge goes from +1 to −1. (+1/−1) lies 4.27 eV above the valence-band top and 1.20 eV below the conduction-band bottom. It takes more than one electron at once (negative U), and there the charge 0 lies 1.11 eV higher.", "Counting from the valence-band top, the study from r²SCAN's energies, in the same gap, has (+1/−1) at 4.17 eV.", "At a charge of +1, it has 1 O at 0.99 Å. At a charge of −1, it has 1 Ta at 1.95 Å, 2 O at 2.15 to 2.18 Å, 1 Y at 2.28 Å and 2 Sr at 2.37 to 2.54 Å."]}, "run_times": {"this_property": ["Our DFT code, r²SCAN single point (20 atoms, 36 k-points): 21 s on 4 vCPUs (Intel Xeon).", "Our DFT code, HSE06 single point with band energies (20 atoms, 24 k-points, bands at 4 k-points): 85 s on 16 vCPUs (AMD EPYC).", "Our DFT code, r²SCAN single point with band energies (20 atoms, 64 k-points, bands at 4 k-points): 37 s on 4 vCPUs (Intel Xeon).", "Our DFT code, r²SCAN DFPT Γ-point phonons, permittivity and Born charges with their ground state (20 atoms, 36 k-points, further k-points of its own for the field's response): 33 s on 16 vCPUs (AMD EPYC).", "pydefect, finite-size charge corrections, 19 runs: 2 to 3 s each on 4 vCPUs (AMD EPYC), summing to 39 s.", "Its runs, timed or not, include those on the perfect crystal, and the semilocal search for the defect's structures."]}}